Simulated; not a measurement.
{"formula": "YPd4Ge", "space_group": "Pmma", "property": "Bader charges", "method": {"name": "r²SCAN, with Bader's analysis of the density", "program": "our DFT code", "known_error": "In our tests on over 100 crystals, our DFT code's and VASP's mean charges of an element differed by 0.01 e in the median, and by about 0.3 e at most, in perchlorates, where our DFT code's match a calculation with all the electrons."}, "notes": ["Sites are numbered by element in the order of the structure's list, and are given only where an element's atoms differ by 0.05 e or more.", "A Bader charge is not an oxidation state: in a salt it's usually smaller, and in an alloy it also counts how the atoms share the space.", "Our own script averages the atoms' charges, and gives any maximum of the density on a bond between two like atoms of a non-metal or metalloid to those atoms.", "Electrons between the atoms, as in an electride, count as an atom's unless the density has a maximum there."], "structure": {"cell": {"a": 7.647, "b": 3.916, "c": 6.912}, "sites": [["Y", "2e", 0.25, 0, 0.3591], ["Pd", "2a", 0, 0, 0], ["Pd", "2f", 0.25, 0.5, 0.054], ["Pd", "4j", 0.0555, 0.5, 0.6943], ["Ge", "2e", 0.25, 0, 0.782]], "relaxed_in": "r²SCAN", "starting_structure": "a calculated one from the Alexandria database"}, "values": {"mean_charges_e": {"Y": 1.8, "Pd": -0.53, "Ge": 0.3}, "charges_of_unlike_sites_e": {"Pd1": -0.4, "Pd2": -0.42, "Pd3": -0.64}, "mean_basin_volumes_Å3": {"Y": 15.1, "Pd": 18.7, "Ge": 13.7}}, "ground_state": {"method": "r²SCAN", "program": "our DFT code", "energy_above_hull_meV_per_atom": 100, "magnetic_order": "none"}, "run_times": {"this_property": ["Our DFT code, r²SCAN single point with Bader charges (12 atoms, 450 k-points): 26 s on 16 vCPUs (Intel Xeon)."]}}